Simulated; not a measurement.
{"formula": "URuSi", "space_group": "Pnma", "property": "electric field gradients and quadrupole couplings", "method": {"name": "r²SCAN", "program": "dft", "known_error": "In our tests on 74 crystals, none a known magnet or with a U, 83 quadrupole couplings lay typically 10% from the measured ones, but small ones can be far off, and in four salts with nearly degenerate d orbitals Fe's Mössbauer splittings were mostly 1.6 to 3 times too large."}, "notes": ["The gradients are for atoms at rest. Vzz is the tensor's principal value of largest size. A coupling is the size of eQVzz/h, for the isotope's tabulated quadrupole moment Q (Stone, IAEA, INDC(NDS)-0833, 2021).", "Spin–orbit coupling is left out, which can move the gradients at and beside U. In our tests it moved some heavy elements' by next to nothing, and Bi's in Bi₂Se₃ by over half.", "The remaining notes are on the crystal's structure and ground state.", "A partly filled 5f shell has several states in r²SCAN, and a calculation can end in one that is up to 0.1 eV per atom above the lowest, with another gap and another ranking of the magnetic orders. In our tests, r²SCAN's volumes for metals with moments on uranium ran from 4% too small to 7% too large.", "DFT can miss strong correlation in the 5f bands of uranium, so the real states at the Fermi level may be quite different.", "r²SCAN can give a metal moments that are too large, or that the real one lacks, and can choose the wrong order."], "caution": "Some of these results are doubtful; see the notes after them.", "values": {"sites": {"U": {"Vzz_1e21_V_per_m2": null}, "Ru": {"Vzz_1e21_V_per_m2": 3.2, "asymmetry": 0.5, "Vzz_axis": "towards a neighbouring Si", "isotope": "101Ru", "quadrupole_coupling_size_MHz": 35.6, "highest_NQR_line_MHz": 10.2}, "Si": {"Vzz_1e21_V_per_m2": 1.67, "asymmetry": 0.88}}}, "structure": {"cell": {"a": 7.232, "b": 4.32, "c": 6.79}, "sites": [["U", "4c", 0.0207, 0.25, 0.169], ["Ru", "4c", 0.362, 0.25, 0.9318], ["Si", "4c", 0.1976, 0.25, 0.6116]], "relaxed_in": "r²SCAN", "starting_structure": "a calculated one from the Materials Project"}, "ground_state": {"method": "r²SCAN", "program": "dft", "energy_above_hull_meV_per_atom": null, "magnetic_order": "antiferromagnetic"}, "notes_on_the_results": {"notes": ["In 10²¹ V/m², Vzz comes out as +29.3 (asymmetry 0.82) at U. That isn't given as a value, since the f shell may be partly filled, and this calculation can't be relied on for which of its orbitals are filled.", "By Löwdin's projections, Ru's d orbitals hold 7.34 electrons, and dxy + dx²−y² − (dxz + dyz)/2 − dz² is +0.08, with z along the axis of Vzz. These counts move charge from anions to cations, so they compare only between sites with like neighbours, and to about 0.03 electron. A positive imbalance makes Vzz more positive, but uneven p orbitals, which aren't counted, often outweigh it.", "At Si, a coarser mesh of k-points may change the gradient by up to a quarter, or by 0.04 × 10²¹ V/m² where it is small.", "The gradients are those of the magnetic state, whose order, uneven filling of the orbitals or slight distortion can give a site a gradient or an asymmetry that the structure's symmetry forbids. Where it makes a site's atoms differ, the largest is given. Vzz runs from +3.04 to +3.20 at Ru and from +1.62 to +1.67 at Si. An NQR line leaves out the hyperfine field of that order, which would split it.", "Where the asymmetry is near 1, Vzz's sign and axis say little.", "The remaining notes are on the crystal's structure and ground state.", "Learned potentials relaxed some other structures of this formula and put them higher, and DFT didn't calculate them, so one may still be lower.", "The ground state's moments on uranium are the spins alone, without the orbital moments that spin–orbit coupling brings. The real moments on uranium, and their order, may be quite different, and in many such metals they vanish.", "Its starting structure has U atoms only 2.90 Å apart, so it was also relaxed from the more open forms that r²SCAN gives UIrSi and URhSi. Its ground state, which is the lowest of the three, comes from one of those.", "Its structure is the one to which parallel spins relaxed, since relaxing its own order promised next to no gain. That leaves forces of up to 0.07 eV/Å."]}, "run_times": {"this_property": ["r²SCAN single point with electric field gradients, 2 runs (24 atoms, spin-polarised): 4.2 min (216 k-points) and 11 min (450 k-points) on 16 vCPUs (Intel Xeon).", "r²SCAN single point (24 atoms, 216 k-points, spin-polarised): 12 min on 16 vCPUs (Intel Xeon).", "Together these used 7.2 vCPU-hours."]}}